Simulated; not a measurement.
{"formula": "Rb2TcCl2F4", "space_group": "C2/m", "property": "orbital make-up of the electronic states", "method": {"name": "r²SCAN, with Löwdin's projections of the states", "program": "our DFT code", "known_error": "In our tests on 61 crystals, our DFT code and VASP agreed within 0.05 eV on a centre and 1 point on a share nine times in ten, but another choice of orbitals often changes a share by 10 to 60% of itself, and typically moves a centre by 0.1 eV, or by 0.3 for an early metal's d and 0.7 for a metal's p."}, "notes": ["Our DFT code projects the states on free atoms' orbitals, made orthogonal by Löwdin's method, and our own script averages over energy, so counts and shares are approximate.", "A shell's centre is the mean energy of the middle 80% of its filled states, over all its element's atoms, and its marks are the means around their 10% and 90% points. Its count includes its share of the bonds, so a formally empty shell has one too.", "What a shell has below the lowest energy that is counted, as in the 2s bands of N, O and F, is left out, so its count can be short.", "Energies are from the valence-band top, and states are counted down to −12 eV, or −17 for Rb 4p. A shell may have gaps between its marks, so its centre is a mean and needn't be a level. Weight in a distant band can pull a mark far out, and the centre too.", "The shares of the highest filled and the lowest empty state are means over any states that are degenerate with them. Those within 0.3 eV can differ, since a flatter band nearby can outweigh that state.", "The rest of the states lies in shells that aren't named, such as most elements' outer s, or in no orbital, as between the atoms. Most metals' empty p shells aren't projected on, so their neighbours' counts and shares take in part of that weight.", "These states are calculated without spin–orbit coupling, which would split Rb 4p.", "The remaining notes are on the crystal's structure and ground state.", "r²SCAN can choose the wrong magnetic order, or give one to a crystal that really has none."], "caution": "The crystal's structure or ground state is in some doubt; see the notes after the results.", "values": {"filled_shells": {"Rb 4p": {"electrons_per_atom": 6.0, "centre_eV": -9.3, "lower_mark_eV": -9.5, "upper_mark_eV": -9.1}, "Tc 4d": {"electrons_per_atom": 4.7, "centre_eV": -3.22, "lower_mark_eV": -5.8, "upper_mark_eV": -0.1}, "Cl 3p": {"electrons_per_atom": 5.5, "centre_eV": -2.43, "lower_mark_eV": -4.3, "upper_mark_eV": -1.6}, "F 2p": {"electrons_per_atom": 5.6, "centre_eV": -3.89, "lower_mark_eV": -5.6, "upper_mark_eV": -2.3}}, "shares_within_0.3_eV_of_the_valence_band_top_percent": {"Tc 4d": 63, "F 2p": 35, "the rest": 2}, "shares_within_0.3_eV_of_the_conduction_band_bottom_percent": {"Tc 4d": 80, "F 2p": 11, "Cl 3p": 7, "the rest": 2}, "shares_of_the_highest_filled_state_percent": {"Tc 4d": 63, "F 2p": 36, "the rest": 1}, "shares_of_the_lowest_empty_state_percent": {"Tc 4d": 81, "F 2p": 10, "Cl 3p": 7, "the rest": 3}}, "structure": {"cell": {"a": 11.886, "b": 6.275, "c": 5.114, "beta": 92.88}, "sites": [["Rb", "4i", 0.3632, 0, 0.3296], ["Tc", "2a", 0, 0, 0], ["Cl", "4i", 0.1793, 0, 0.8146], ["F", "8j", 0.0529, 0.2267, 0.2342]], "relaxed_in": "r²SCAN", "starting_structure": "a calculated one from the Alexandria database"}, "ground_state": {"method": "r²SCAN", "program": "our DFT code", "energy_above_hull_meV_per_atom": 46, "magnetic_order": "antiferromagnetic"}, "notes_on_the_results": {"notes": ["The highest energy at which Rb 4p holds most of the states is −9.07 eV, and the next band begins 2.95 eV above that.", "The remaining notes are on the crystal's structure and ground state.", "Without a U, the gap in r²SCAN of a compound with moments on an open d shell can be several times too narrow."]}, "run_times": {"this_property": ["Our DFT code, r²SCAN single point with density of states (18 atoms, 5×5×5 k-mesh, 11×11×11 k-mesh for the density of states, spin-polarised): 2.3 min on 16 vCPUs (Intel Xeon)."]}}